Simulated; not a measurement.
{"formula": "Ra2LaIrO6", "space_group": "Fm-3m", "property": "plasma frequency and Fermi velocity", "method": {"name": "r²SCAN", "program": "The DFT code and BoltzTraP2 26.3.1", "known_error": "In our tests on 28 metals, its plasma frequencies missed the measured ones by 13% in the median and were mostly too high, most of all in the magnets Fe and FeSn, at 1.7 and 2.6 times the measured."}, "notes": ["BoltzTraP2 interpolated the bands from 2024 irreducible k-points. The sums over the Fermi surface are at 300 K, without spin–orbit coupling. The plasma frequency is Drude's, unscreened. All electrons are taken to have one mean free path λ, which isn't calculated. Correlations that make electrons heavier are left out.", "These are the figures of the magnetic order that is given, and can change much with that order.", "The remaining notes are on the crystal's structure and ground state.", "Nearly all the compounds of Ra from which the hull is built are copies of like elements' compounds, so a missing competing phase is likelier than usual.", "Without a U, r²SCAN can turn an insulating oxide or halide with moments into a metal.", "The magnetic orders were compared without spin–orbit coupling, which is strong on Ir, and can change which is lowest.", "r²SCAN can give a metal moments that are too large, or that the real one lacks, and can choose the wrong order."], "caution": "The crystal's structure or ground state is in some doubt; see the notes after the results.", "values": {"plasma_frequency_eV": 1.56, "rms_fermi_velocity_1e5_m_per_s": 2.1, "resistivity_times_mean_free_path_1e-16_ohm_m2": 45.5, "spin_polarisation_of_current_percent": -100}, "structure": {"cell": {"a": 8.655}, "sites": [["Ra", "8c", 0.25, 0.25, 0.25], ["La", "4a", 0, 0, 0], ["Ir", "4b", 0.5, 0.5, 0.5], ["O", "24e", 0.2723, 0, 0]], "relaxed_in": "r²SCAN", "starting_structure": "a guess, made by putting other elements into another crystal's structure, with its cell estimated from like compounds, by learned potentials and a fit to DFT's volumes"}, "ground_state": {"method": "r²SCAN", "program": "dft", "energy_above_hull_meV_per_atom": 0, "magnetic_order": "ferromagnetic"}, "notes_on_the_results": {"notes": ["The mean plasma frequency is 0.00 eV for the majority spin and 1.56 eV for the minority spin, which add in squares. In these sums the two spins have 0.00 and 0.34 states per eV and atom. With one relaxation time, the current's spin polarisation is 100%, in favour of the minority spin.", "The remaining notes are on the crystal's structure and ground state.", "The Ir ions lie on a symmetry axis and, by a rough count from the net moment, may have their d level partly filled. Uniform strains that split it led to no clearly lower state, but no run started from a Jahn–Teller distortion that alternates from ion to ion. So r²SCAN could have missed a gap that needs such a distortion, or an order of the orbitals or charges.", "By the formula's charges, its Ir has four 5d electrons, and in an octahedron spin–orbit coupling usually leaves such an ion with no moment (J = 0). So the real crystal may well have no moments on Ir, and no order of them. In our tests K₂OsBr₆ and Ba₂YIrO₆ kept their moments even with the coupling, though both are really non-magnetic (Warzanowski et al., doi:10.1103/PhysRevB.108.125120, 2023; and Hammerath et al., arXiv:1707.06027, 2017)."]}, "run_times": {"this_property": ["r²SCAN single point with band energies (10 atoms, 8×8×8 k-mesh, bands at 29 k-points, spin-polarised): 31 s on 4 vCPUs (Intel Xeon).", "r²SCAN single point with band energies, 11 runs (10 atoms, 8×8×8 k-mesh, spin-polarised): from 17 s (bands at 120 k-points) to 82 s (bands at 752 k-points) on 16 vCPUs (Intel Xeon), summing to 8.0 min.", "BoltzTraP2, band interpolation and Boltzmann transport, 6 runs (10 atoms, 3 bands): from 3 s (29 irreducible k-points) to 55 s (2,024 irreducible k-points) on 4 vCPUs (Intel Xeon), summing to 79 s.", "Together these used 2.3 vCPU-hours."]}}